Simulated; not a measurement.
{"formula": "Ni3TeO6", "space_group": "R3", "property": "the gap and the moments in a hybrid functional", "method": {"name": "a hybrid functional, starting from the crystal as relaxed in r²SCAN+U (U = 2.4 eV on Ni)", "program": "dft", "settings": {"hybrid": "B3LYP"}, "run_in": "B3LYP", "as_run": ["The DFT code calculated the crystal as relaxed in r²SCAN+U, with no atom moved and in its magnetic order, in B3LYP, which has 20% exact exchange at every range, with parameters fitted to molecules."], "in_general": "Bands and any moments are made self-consistent in the hybrid from the ground state's magnetic order, with atoms held and without spin–orbit coupling. The less a crystal screens, the more exact exchange it needs. In our tests against 125 nonmagnetic solids' measured gaps, HSE06 was mostly nearer where PBE0 gave under 5 eV, which averaged 0.5 too wide. PBE0 was nearer above. Beyond 6.5 eV both fell short. The DFT code gives the levels and the moments, and our own scripts find the band edges among them."}, "notes": ["The DFT code calculated the crystal as relaxed in r²SCAN+U, with no atom moved and in its magnetic order, in B3LYP, which has 20% exact exchange at every range, with parameters fitted to molecules."], "structure": {"cell": {"a": 5.117, "c": 13.805}, "sites": [["Ni", "3a", 0, 0, 0], ["Ni", "3a", 0, 0, 0.2026], ["Ni", "3a", 0, 0, 0.4933], ["Te", "3a", 0, 0, 0.694], ["O", "9b", 0.0309, 0.6916, 0.7641], ["O", "9b", 0.0406, 0.3706, 0.2694]], "relaxed_in": "r²SCAN+U (U = 2.4 eV on Ni)", "starting_structure": "a measured one from the Crystallography Open Database"}, "values": {"band_gap_by_B3LYP_in_eV": 3.54}, "notes_on_the_results": {"notes": ["Band gap (B3LYP): 3.54 eV, indirect. The least direct gap is 3.61 eV. That is in the zone of the magnetic cell, which is twice as large as the crystal's primitive cell and folds its bands. r²SCAN+U's own gap is 2.37 eV, and its least direct gap is 2.44 eV.", "Moments in B3LYP: Ni1 1.66 (1.68 before), Ni2 1.68 (1.70 before), Ni3 1.67 (1.69 before) μB, with a net moment of 0.00 μB per formula unit."]}, "run_times": {"this_calculation": ["B3LYP single point with band energies (20 atoms, 32 k-points, bands at 1 k-point, spin-polarised): 52 s on 16 vCPUs (AMD EPYC)."]}}